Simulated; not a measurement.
{"formula": "AgMgGaSe3", "space_group": "Cm", "property": "Bader charges", "method": {"name": "r²SCAN+rVV10, with Bader's analysis of the density", "program": "our DFT code", "known_error": "In our tests on over 100 crystals, our DFT code's and VASP's mean charges of an element differed by 0.01 e in the median, and by about 0.3 e at most, in perchlorates, where our DFT code's match a calculation with all the electrons."}, "notes": ["Sites are numbered by element in the order of the structure's list, and are given only where an element's atoms differ by 0.05 e or more.", "A Bader charge is not an oxidation state: in a salt it's usually smaller, and in an alloy it also counts how the atoms share the space.", "Our own script averages the atoms' charges, and gives any maximum of the density on a bond between two like atoms of a non-metal or metalloid to those atoms.", "The remaining notes are on the crystal's structure and ground state.", "r²SCAN+rVV10 puts Cu's and Ag's filled d levels too high, so such a compound's gap is typically 0.6 to 1.1 eV too narrow, and can close."], "values": {"mean_charges_e": {"Ag": 0.32, "Mg": 1.64, "Ga": 1.11, "Se": -1.02}, "charges_of_unlike_sites_e": {"Se1": -0.94, "Se2": -0.95, "Se3": -1.18}, "mean_basin_volumes_Å3": {"Ag": 23.5, "Mg": 6.8, "Ga": 14.8, "Se": 35.1}}, "structure": {"cell": {"a": 13.703, "b": 4.054, "c": 6.005, "beta": 115.62}, "sites": [["Ag", "2a", 0, 0, 0], ["Mg", "2a", 0.3277, 0, 0.3174], ["Ga", "2a", 0.6592, 0, 0.6696], ["Se", "2a", 0.1669, 0, 0.4378], ["Se", "2a", 0.4983, 0, 0.7187], ["Se", "2a", 0.8185, 0, 0.0542]], "relaxed_in": "r²SCAN+rVV10", "starting_structure": "a calculated one, made by putting other elements into a structure from the Materials Project or the Crystallography Open Database and relaxing it with the learned potential PET-OMat"}, "ground_state": {"method": "r²SCAN+rVV10", "program": "our DFT code", "energy_above_hull_meV_per_atom": 37, "magnetic_order": "none"}, "run_times": {"this_property": ["Our DFT code, r²SCAN+rVV10 single point with Bader charges (6 atoms, 243 k-points): 25 s on 4 vCPUs (Intel Xeon)."]}}